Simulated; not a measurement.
{"formula": "GaAlO3", "space_group": "C2/m", "property": "point defect", "of": {"defect": "Ga on Al's site"}, "method": {"name": "HSE06 supercell at one k-point, with the atoms relaxed from where r²SCAN left them after a search in PBEsol, and corrected for its size, with r²SCAN's changes of energy in a larger supercell of 190 atoms", "program": "VASP 6.6.1, with our DFT code for the band gap and the permittivities, and pydefect 0.10.1 for the correction", "known_error": "This sort of defect wasn't checked systematically, but donors' levels deeper than 0.1 eV were 0.3 eV from measured ones on average, and anion vacancies' 0.5 eV; those tests had no larger supercell and no relaxation in the hybrid."}, "notes": ["Charges from +2 to −2 were calculated, in a supercell of 100 atoms whose images lie 10.3 Å apart. There, at one mean-value k-point, away from Γ, VASP relaxed 35 defect structures with PBEsol, and then, with r²SCAN, the best at each charge that the defect held. A relaxation stops, often at its first step in the second functional, once it is predicted to gain under 4 meV more in the first or 8 meV in the second, and that gain is counted. One that runs out of steps may have up to 50 meV left. The size correction (after Kumagai and Oba) uses a static permittivity of 8.4 to 11.1 by axis.", "An electron that might trap itself beside it wasn't sought.", "The remaining notes are on the crystal's structure and ground state.", "The gap in r²SCAN is typically 20 to 30% too narrow, by our tests."], "caution": "Some of these results are doubtful; see the notes after them.", "values": {"stable_charges": null, "transition_levels": null}, "structure": {"cell": {"a": 12.003, "b": 2.954, "c": 5.724, "beta": 104.26}, "sites": [["Ga", "4i", 0.0915, 0, 0.2969], ["Al", "4i", 0.3399, 0, 0.1816], ["O", "4i", 0.1651, 0, 0.6174], ["O", "4i", 0.1751, 0, 0.0611], ["O", "4i", 0.4988, 0, 0.2409]], "relaxed_in": "r²SCAN", "starting_structure": "an ordered model of a disordered alloy, made by putting other elements into a structure from the Materials Project or the Crystallography Open Database and relaxing it with the learned potential PET-OMat"}, "ground_state": {"method": "r²SCAN", "program": "our DFT code", "energy_above_hull_meV_per_atom": 2, "magnetic_order": "none"}, "notes_on_the_results": {"notes": ["VASP then relaxed the perfect cell and three of the defect's structures in HSE06, on the same lattice. The perfect cell's atoms moved by up to 0.01 Å, which gained 0.04 eV, and the defect's structures were given the same moves beforehand. The valence-band top is the perfect cell's highest level, moved by r²SCAN's step from its k-point to the true top. The gap of 5.19 eV is HSE06's by our DFT code on r²SCAN's structure, plus the 0.05 eV by which relaxing widened it at the cell's k-point.", "With r²SCAN, VASP also relaxed the states that are stable or nearly so in a larger supercell, of 190 atoms whose images lie 13.1 Å apart, and corrected them likewise. That changed their energies by 0.00 eV at +1 and −0.01 eV at 0. HSE06 wasn't run in that cell, and its energies at those charges are given the same changes.", "Its levels in HSE06 aren't settled, since the study in r²SCAN, with self-interaction taken out, traps a hole on it, and the hybrid binds it less than that study does, and by under 0.6 eV if at all, starting from a structure from that study.", "Counting from the valence-band top, the study from r²SCAN's energies, in HSE06's gap of 5.14 eV on r²SCAN's structure, has (+1/0) at 0.62 eV. That study's energy at a charge of +1 isn't plain r²SCAN's, whose self-interaction tends to spread a carrier. The trapped hole's energy is taken from its orbital, as calculated in the same structure without that carrier. Not all of that study's levels are settled.", "These further numbers aren't settled. By HSE06's own states, at +2, +1 and 0, (+1/0) lies 0.03 eV above the valence-band top."]}, "run_times": {"this_property": ["Our DFT code, r²SCAN single point (10 atoms, 96 k-points): 6 s on 4 vCPUs (AMD EPYC).", "Our DFT code, HSE06 single point with band energies (10 atoms, 80 k-points, bands at 3 k-points): 32 s on 16 vCPUs (AMD EPYC).", "Our DFT code, r²SCAN single point with band energies (10 atoms, 200 k-points, bands at 4 k-points): 9 s on 4 vCPUs (AMD EPYC).", "Our DFT code, r²SCAN DFPT Γ-point phonons, permittivity and Born charges with their ground state (10 atoms, 96 k-points, further k-points of its own for the field's response): 14 s on 16 vCPUs (AMD EPYC).", "pydefect, finite-size charge corrections, 41 runs: 2 to 7 s each on 4 vCPUs, summing to 1.8 min.", "Its runs, timed or not, include those on the perfect crystal, and the semilocal search for the defect's structures."]}}